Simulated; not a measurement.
{"formula": "Mg5Pt6Sb", "space_group": "Immm", "property": "optical response and colour of a metal", "method": {"name": "r²SCAN", "program": "dft", "known_error": "In our tests on 21 metals, its reflectance near 633 nm missed the measured one by 4 percentage points in the median, but by 19 to 28 in copper, TiN and AuAl₂, and in an earlier test by 38 in VN."}, "notes": ["The spectrum is that of independent particles, without local fields or spin–orbit coupling. The free electrons' damping isn't calculated, but taken as 0.1 eV. The transitions between bands are smeared by 0.1 eV, and their lifetimes, which would smooth peaks and dips, are left out.", "A reflectance is a flat surface's at normal incidence, and the colour is that of its mirror reflection in daylight. They and ε are means over polarisations. The film is free-standing and has that mean ε, and the sunlight is AM1.5G. The sphere is far smaller than the wavelength, and a value for a range is a mean over photon energy.", "The lowest plasmon is taken as the first energy at which ε₁ rises through zero with an ε₂ under 2, or under 5 if that zero is sharp. The strongest peak of energy loss can lie far higher. Over 8 eV ε₁ often grazes zero, so the plasmon can be many eV wide, and another zero could have counted. Its energy hasn't been tested against measurement."], "values": {"unscreened_plasma_energy_of_free_electrons_eV": 5.14, "least_unscreened_plasma_energy_over_polarisations_eV": 3.71, "polarisation_of_plasmon_and_onset": "along b", "lowest_plasmon_eV": 17.3, "interband_onset_eV": null, "reflectance_percent": {"450 nm": 52, "550 nm": 54, "633 nm": 58, "650 nm": 59}, "permittivity_at_633_nm": {"ε1": -4.4, "ε2": 15}, "interband_ε2": {"0.5 eV": 88, "0.75 eV": 58, "1 eV": 38, "1.25 eV": 25, "1.5 eV": 18, "2 eV": 14, "3 eV": 13, "5 eV": 6.1}, "plasmonic_quality_−ε1/ε2_at_633_nm": 0.3, "colour_CIELAB": {"L*": 79, "a*": 1, "b*": 2, "C*": 3}, "sunlight_absorbed_by_an_opaque_piece_percent": 35, "daylight_through_a_10_nm_film_percent": 28, "width_of_hyperbolic_range_eV": 0.0, "absorption_of_a_small_sphere_in_water_um2_per_um3": {"400 to 700 nm": 18, "700 to 1350 nm": 4.7}, "mean_interband_ε2_from_800_to_2500_nm": 42}, "structure": {"cell": {"a": 4.175, "b": 7.368, "c": 12.461}, "sites": [["Mg", "2a", 0, 0, 0], ["Mg", "4i", 0, 0, 0.3279], ["Mg", "4j", 0.5, 0, 0.1647], ["Pt", "4h", 0, 0.2531, 0.5], ["Pt", "8l", 0, 0.2503, 0.1678], ["Sb", "2d", 0.5, 0, 0.5]], "relaxed_in": "r²SCAN", "starting_structure": "a calculated one from the Alexandria database"}, "ground_state": {"method": "r²SCAN", "program": "dft", "energy_above_hull_meV_per_atom": 50, "magnetic_order": "none"}, "notes_on_the_results": {"notes": ["The free electrons' plasma energy is 5.14 eV (4.7 along a, 6.6 along b and 3.7 along c). The plasmon is given for light polarised along b, where the crystal conducts best. That polarisation's ε₁ first rises through zero at 7.86 eV, but with an ε₂ of 3.4 that is too damped to count as a plasmon. With such a loss a zero counts only if its width is under a fifth of its energy, and this one's width is 6.09 eV. The lowest zero that is sharp, or has little loss, is the plasmon at 17.30 eV.", "For light polarised along b, the ε₂ of the transitions between bands is already over 1 at 0.3 eV, the lowest energy that is looked at, so no onset is given. A clear window, in which it stays under 1 just above the plasmon, is looked for only where the plasmon lies under 5 eV.", "At 633 nm, by axis, ε is −0.57 + 16i along a, −9.9 + 11i along b and −2.7 + 18i along c. Depending on the polarisation, it reflects 51% along a, 67% along b and 55% along c, a contrast of 17 points by the unrounded values.", "The absorption of a small sphere of it in water has no strong, clear peak between 0.5 and 5 eV, but rises to 73 μm² per μm³ by 5 eV. The sphere's plasmon needs ε₁ near −3.5 and a small ε₂.", "From 7.71 eV to 8 eV, the highest that is looked at, ε₁ is negative for one polarisation and positive for another, and that is the widest of several such stretches. But to count as hyperbolic it has to be larger in size than ε₂ in both, and no such range is 0.05 eV wide. Within that stretch it comes nearest at 7.89 eV, where ε is 0.10 + 3.5i along a, 0.04 + 3.5i along b and −0.10 + 3.3i along c."]}, "run_times": {"this_property": ["r²SCAN single point with independent-particle optics (12 atoms, 324 k-points, 162-point k-mesh for the optics, 176 bands, k·p interpolation between the k-points): 3.8 min on 4 vCPUs (Intel Xeon)."]}}